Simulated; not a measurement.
{"formula": "Ti2Nb4Zn3C3", "space_group": "C2/c", "property": "relaxed structure and formation energy", "method": {"name": "r²SCAN", "program": "dft", "known_error": "On alloys and other crystals with few anions or none in our tests, it missed measured formation enthalpies by 0.05 eV per atom and volumes by 1.5% on average. Its competing phases and elements may have used any of our builds. Put on one zero, their energies agreed within 0.13 meV per atom in nine of ten, but about one magnetic run in fifty ended in another state."}, "notes": ["The hull is built from a list of measured and predicted phases of these elements, in the same method. Most of those were relaxed by a learned potential and then loosely by DFT, which in a few left the potential's cell as it was.", "In our tests the cohesive energies of 22 transition metals missed by 0.4 eV per atom on average, and a compound carries its elements' errors in proportion.", "The states at the Fermi level are averaged over about 0.1 eV.", "A label such as Nb1 counts that element's sites, in the structure's order.", "Our list of phases has no other structure of this formula, so none was compared."], "structure": {"cell": {"a": 9.338, "b": 5.393, "c": 13.872, "beta": 102.91}, "sites": [["Ti", "8f", 0.0553, 0.0833, 0.9161], ["Nb", "8f", 0.1128, 0.4162, 0.0895], ["Nb", "8f", 0.2206, 0.4171, 0.4106], ["Zn", "4e", 0, 0.6056, 0.25], ["Zn", "8f", 0.1555, 0.0722, 0.2504], ["C", "4c", 0.25, 0.25, 0], ["C", "8f", 0.083, 0.2486, 0.5]], "relaxed_in": "r²SCAN", "before_relaxation": {"source": "a calculated one from the Open Quantum Materials Database", "space_group": "C2/c", "cell": {"a": 9.367, "b": 5.415, "c": 14.084, "beta": 102.81}, "sites": [["Ti", "8f", 0.0544, 0.0829, 0.9147], ["Nb", "8f", 0.1123, 0.4157, 0.0875], ["Nb", "8f", 0.2217, 0.4172, 0.4125], ["Zn", "4e", 0, 0.5675, 0.25], ["Zn", "8f", 0.1757, 0.0933, 0.2502], ["C", "4c", 0.25, 0.25, 0], ["C", "8f", 0.0823, 0.2466, 0.5]]}}, "values": {"formation_energy_eV_per_atom": -0.5, "energy_above_hull_meV_per_atom": 91, "cohesive_energy_eV_per_atom": 5.7, "band_gap_eV": 0.0, "states_at_fermi_level_per_eV_per_atom": 0.56, "unenhanced_sommerfeld_coefficient_mJ_per_K2_per_mol_of_atoms": 1.31, "density_g_per_cm3": 6.82, "volume_Å3_per_atom": 14.19, "magnetic_order": "none", "dimensions_of_bonding": 3, "is_polar": false, "nearest_neighbours_Å": {"Ti–C": 2.12, "Nb–C": 2.16, "Ti–Zn": 2.8}, "neighbours": {"Ti": "3 C (2 at 2.12 and 1 at 2.13 Å), 3 Zn (2 at 2.80 and 1 at 2.81 Å), 1 Ti at 2.89 Å and 8 Nb (2 at 2.95, 3 at 3.11 and 3 at 3.12 Å)", "Nb1 and Nb2": "3 C at 2.16 to 2.17 Å, 3 Zn at 2.86 Å, 4 Ti at 2.95 to 3.12 Å and 5 Nb at 3.01 to 3.12 Å", "Zn1 and Zn2": "2 Ti at 2.80 to 2.81 Å, 4 Nb at 2.86 Å and 6 Zn at 2.90 to 3.22 Å [anticuboctahedron]", "C1": "2 Ti at 2.13 Å and 4 Nb (2 at 2.16 and 2 at 2.17 Å) [CTi₂Nb₄ octahedron, angles 87 to 93°]", "C2": "2 Ti at 2.12 Å and 4 Nb (1 at 2.16 and 3 at 2.17 Å) [CTi₂Nb₄ octahedron, angles 86 to 93°]"}, "lowest_mixture_of_other_formulas": [{"formula": "Nb3Zn3C", "space_group": "Fd-3m", "share_of_atoms": 0.46, "formation_energy_eV_per_atom": -0.413, "structure_is_from": "Alexandria"}, {"formula": "Ti6C5", "space_group": "C2/m", "share_of_atoms": 0.306, "formation_energy_eV_per_atom": -0.984, "structure_is_from": "Alexandria"}, {"formula": "Nb2C", "space_group": "Pnma", "share_of_atoms": 0.136, "formation_energy_eV_per_atom": -0.591, "structure_is_from": "the Materials Project"}, {"formula": "Nb6Zn7", "space_group": "R-3m", "share_of_atoms": 0.099, "formation_energy_eV_per_atom": -0.204, "structure_is_from": "the Materials Project"}], "energy_above_that_mixture_meV_per_atom": 91}, "notes_on_the_results": {"notes": ["DFT reaches this structure both by itself and after a learned potential has taken the relaxation's first steps. No distortion of lower symmetry was looked for, except any that an order of spins or orbitals brings, so the crystal may be unstable against one.", "Through its 3 C, Ti shares edges with 1 Ti and 2 Nb, and corners with 1 Ti (Ti–C–Ti 180°) and 8 Nb. Through its 3 C, each Nb shares edges with 1 Ti and 2 Nb, and corners with 4 Ti and 5 Nb (Nb–C–Nb 92 to 180°). That count leaves out Zn.", "The formation energy is relative to ω-Ti (lower in r²SCAN than its usual form), bcc Nb, hcp Zn and graphite.", "No lower state came from starting with parallel or opposed spins."]}, "run_times": {"relaxation_and_ground_state": ["The learned potential PET-MAD, first guess at the structure, which DFT may not use (24 atoms): 14 s on 4 vCPUs (Intel Xeon).", "r²SCAN single point, 12 runs: from 14 s (24 atoms, 96 k-points, light settings) to 70 s (48 atoms, 60 k-points, spin-polarised, light settings) on 16 vCPUs, summing to 7.1 min.", "r²SCAN single point (24 atoms, 30 k-points, spin-polarised): 56 s on 4 vCPUs (Intel Xeon).", "r²SCAN relaxation, 3 runs (24 atoms): from 17 s (50 k-points, 4 steps) to 43 s (120 k-points, 9 steps) on 16 vCPUs (Intel Xeon), summing to 86 s.", "r²SCAN single point with band energies (24 atoms, 144 k-points, bands at 164 k-points): 65 s on 16 vCPUs (Intel Xeon).", "Together these used 2.6 vCPU-hours."]}}